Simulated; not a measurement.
{"formula": "Cu2HfSe3", "space_group": "C2/m", "property": "point defect", "of": {"defect": "Cu on Hf's site"}, "method": {"name": "HSE06 supercell at one k-point, with the atoms held where r²SCAN left them after a search in PBEsol, and corrected for its size", "program": "VASP 6.6.1, with our DFT code for the band gap and the permittivities, and pydefect 0.10.1 for the correction"}, "notes": ["Charges from +1 to −3 were calculated, in a supercell of 48 atoms whose images lie 10.3 Å apart. There, at one mean-value k-point, away from Γ, VASP relaxed 18 defect structures with PBEsol, and then, with r²SCAN, the best at each charge that the defect held. A relaxation stops, often at its first step in the second functional, once it is predicted to gain under 4 meV more in the first or 8 meV in the second, and that gain is counted. One that runs out of steps may have up to 50 meV left. The size correction (after Kumagai and Oba) uses a static permittivity of 10 to 22 by axis.", "Each charge's spin was chosen at a k-point that splits degenerate levels, and in PBEsol unless another came close there, so a higher one may be the true one. Only the nearest neighbours are listed, so longer bonds may be left out.", "The remaining notes are on the crystal's structure and ground state.", "r²SCAN puts Cu's and Ag's filled d levels too high, so such a compound's gap is typically 0.6 to 1.1 eV too narrow, and can close."], "caution": "Some of these results are doubtful; see the notes after them.", "values": {"host_band_gap_eV": 1.27, "stable_charges": [0, -1, -2, -3], "transition_levels": [{"charges": "0/-1", "above_valence_band_eV": null, "below_conduction_band_eV": null}, {"charges": "-1/-2", "above_valence_band_eV": 0.5, "below_conduction_band_eV": 0.77}, {"charges": "-2/-3", "above_valence_band_eV": 1.25, "below_conduction_band_eV": 0.02}]}, "structure": {"cell": {"a": 19.151, "b": 3.855, "c": 6.842, "beta": 96.83}, "sites": [["Cu", "4i", 0.045, 0, 0.1596], ["Cu", "4i", 0.2906, 0, 0.5587], ["Hf", "4i", 0.3524, 0, 0.9525], ["Se", "4i", 0.0848, 0, 0.8328], ["Se", "4i", 0.2459, 0, 0.2153], ["Se", "4i", 0.4161, 0, 0.6451]], "relaxed_in": "r²SCAN", "starting_structure": "a calculated one, made by putting other elements into a structure from the Materials Project or the Crystallography Open Database and relaxing it with the learned potential PET-OMat"}, "ground_state": {"method": "r²SCAN", "program": "our DFT code", "energy_above_hull_meV_per_atom": 0, "magnetic_order": "none"}, "notes_on_the_results": {"notes": ["VASP then ran HSE06 on six of the defect's structures and on the perfect cell, with the atoms held. Those are the states that were stable in r²SCAN or might become so, with any other spin that lay lowest in PBEsol but that neither of the two could hold, and the hybrid hasn't tested any other charge. The valence-band top is the perfect cell's highest level, moved by r²SCAN's step from its k-point to the true top, and the gap of 1.3 eV is HSE06's by our DFT code. These values leave out spin–orbit coupling, which narrows the ground state's gap by 0.04 eV.", "A carrier is widely spread in the hybrid. In so small a cell its exchange with itself and the size correction then make its level too deep, so that isn't settled. In our tests such acceptors came out 0.15 to 0.35 eV deeper than measured.", "As the Fermi level rises through the gap, the defect's charge goes from 0 to −1, then −2, then −3. (0/−1) isn't settled, and came out 0.14 eV above the valence-band top and 1.13 eV below the conduction-band bottom. (−1/−2) lies 0.50 eV above the valence-band top and 0.77 eV below the conduction-band bottom. (−2/−3) lies 1.25 eV above the valence-band top and 0.02 eV below the conduction-band bottom. No positive state was found to be stable in the gap (though the crossing (+1/0) lies only 0.16 eV inside the valence band).", "Counting from the valence-band top, the study from r²SCAN's energies, in the same gap, has (0/−1) not settled; (−1/−2) at 0.70 eV.", "At a charge of −3, it has 3 Se at 2.38 to 2.43 Å and 3 Cu at 2.48 to 2.73 Å, where Hf had 6 Se at 2.55 to 2.87 Å and 3 Cu at 2.81 to 2.92 Å (of which 3 Se are now 3.51 to 3.66 Å away), and lies 0.9 Å off the site. At a charge of −2, with one unpaired electron and 70% of the atoms' spin on one Se and three Cu, it has 3 Se at 2.36 to 2.40 Å and 3 Cu at 2.45 to 2.76 Å, where Hf had 6 Se at 2.55 to 2.87 Å and 3 Cu at 2.81 to 2.92 Å (of which 3 Se are now 3.50 to 3.66 Å away), and lies 0.9 Å off the site. At a charge of −1, with two unpaired electrons and 49% of the atoms' spin on one Se and two Cu, it has 4 Se at 2.39 to 2.95 Å and 3 Cu at 2.69 to 2.88 Å, where Hf had 6 Se at 2.55 to 2.87 Å and 3 Cu at 2.81 to 2.92 Å (of which 2 Se are now 3.27 to 3.40 Å away), and lies 0.5 Å off the site. At a charge of 0, with one unpaired electron and 49% of the atoms' spin on one Se and two Cu, it has 4 Se at 2.41 to 2.68 Å and 3 Cu at 2.85 to 3.08 Å, where Hf had 6 Se at 2.55 to 2.87 Å and 3 Cu at 2.81 to 2.92 Å (of which 2 Se are now 3.22 to 3.31 Å away), and lies 0.4 Å off the site.", "At a charge of 0 a carrier has a wide orbital, which in so small a cell gains up to 0.13 eV too much by exchange with itself, so it may be bound that much less.", "Where Cu has a partly filled d or f shell, its levels are less sure, since its structures and spins come from semilocal functionals, and a hybrid too can misplace such a shell. That near the conduction-band bottom, and at so high a charge, (−2/−3) may not lie in the gap at all, given the error of the correction for the cell's size.", "In r²SCAN another spin lay about as low at a charge of −1. The hybrid may not have been run with that spin, so such a charge may be more stable than it seems here."], "on_the_method": {"known_error": "This sort of defect wasn't checked systematically, but donors' levels deeper than 0.1 eV were 0.3 eV from measured ones on average, and anion vacancies' 0.5 eV."}}, "run_times": {"this_property": ["Our DFT code, r²SCAN single point (12 atoms, 36 k-points): 31 s on 4 vCPUs (Intel Xeon).", "Our DFT code, HSE06 single point with band energies (12 atoms, 64 k-points, bands at 3 k-points): 5.1 min on 16 vCPUs (Intel Xeon).", "Our DFT code, r²SCAN single point with band energies (12 atoms, 100 k-points, bands at 4 k-points): 23 s on 4 vCPUs (Intel Xeon).", "Our DFT code, r²SCAN DFPT Γ-point phonons, permittivity and Born charges with their ground state (12 atoms, 135 k-points, 600-point k-mesh for the density and further k-points of its own for the field's response): 11 min on 16 vCPUs (Intel Xeon).", "pydefect, finite-size charge corrections, 30 runs: 1 to 4 s each on 4 vCPUs, summing to 71 s.", "Its runs, timed or not, include those on the perfect crystal, and the semilocal search for the defect's structures."]}}